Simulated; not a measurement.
{"formula": "Mg7NiO8", "space_group": "P4/mmm", "property": "relaxed structure and formation energy", "method": {"name": "r²SCAN+U (U = 2.4 eV on Ni)", "program": "dft", "known_error": "On oxides and halides with a U in our tests, it missed measured formation enthalpies by 0.03 eV per atom and volumes by 1% on average. Its competing phases and elements may have used any of our builds. Put on one zero, their energies agreed within 0.13 meV per atom in nine of ten, but about one magnetic run in fifty ended in another state."}, "notes": ["A learned potential took the relaxation's first steps, and DFT finished it. No distortion of lower symmetry was looked for, except any that an order of spins or orbitals brings, so the crystal may be unstable against one.", "The hull is built from a list of measured and predicted phases of these elements, in the same method. Most of those were relaxed by a learned potential and then loosely by DFT, which in a few left the potential's cell as it was.", "The energies of the metals with a U, and of O₂, F₂ and Cl₂, each have a shift that is fitted to measured formation enthalpies.", "A label such as Mg1 counts that element's sites, in the structure's order.", "The formation energy is relative to hcp Mg, Ni's fitted energy and O₂'s fitted energy.", "Our list of phases has no other structure of this formula, so none was compared.", "In our tests on oxides of divalent Mn or Ni, the gap in r²SCAN with a U was mostly too narrow, by up to 1.8 eV.", "r²SCAN+U can choose the wrong magnetic order, or give one to a crystal that really has none."], "values": {"formation_energy_eV_per_atom": -2.826, "energy_above_hull_meV_per_atom": 1, "band_gap_eV": 4.09, "density_g_per_cm3": 3.99, "volume_Å3_per_atom": 9.27, "magnetic_order": "antiferromagnetic", "kind_of_order_is_decided_in_this_method": true, "net_moment_μB_per_formula_unit": 0.0, "dimensions_of_bonding": 3, "is_polar": false, "nearest_neighbours_Å": {"Mg–O": 2.09, "Ni–O": 2.1}, "neighbours": {"Mg1, Mg2, Mg3 and Mg4": "6 O at 2.09 to 2.11 Å [MgO₆ octahedron]", "Ni": "6 O (4 at 2.10 and 2 at 2.11 Å) [NiO₆ octahedron]", "O1": "4 Mg (2 at 2.09 and 2 at 2.10 Å) and 2 Ni at 2.10 Å", "O2 and O3": "6 Mg at 2.09 to 2.11 Å", "O4": "5 Mg (1 at 2.09 and 4 at 2.10 Å) and 1 Ni at 2.11 Å"}, "shortest_distances_of_other_pairs_Å": {"Mg–Mg": 2.96, "Mg–Ni": 2.96}, "lowest_mixture_of_other_formulas": [{"formula": "MgO", "space_group": "Fm-3m", "share_of_atoms": 0.5, "formation_energy_eV_per_atom": -3.047, "structure_is_from": "the Materials Project"}, {"formula": "Mg3NiO4", "space_group": "Pm-3m", "share_of_atoms": 0.5, "formation_energy_eV_per_atom": -2.607, "structure_is_from": "the Materials Project"}], "energy_above_that_mixture_meV_per_atom": 1}, "structure": {"cell": {"a": 4.203, "c": 8.399}, "sites": [["Mg", "1a", 0, 0, 0], ["Mg", "1b", 0, 0, 0.5], ["Mg", "1c", 0.5, 0.5, 0], ["Mg", "4i", 0, 0.5, 0.2513], ["Ni", "1d", 0.5, 0.5, 0.5], ["O", "2e", 0, 0.5, 0.5], ["O", "2f", 0, 0.5, 0], ["O", "2g", 0, 0, 0.2508], ["O", "2h", 0.5, 0.5, 0.2491]], "relaxed_in": "r²SCAN+U (U = 2.4 eV on Ni)", "before_relaxation": {"source": "a calculated one, made by putting other elements into a structure from the Materials Project or the Crystallography Open Database and relaxing it with the learned potential PET-OMat", "space_group": "P4/mmm", "cell": {"a": 4.249, "c": 8.509}, "sites": [["Mg", "1a", 0, 0, 0], ["Mg", "1b", 0, 0, 0.5], ["Mg", "1c", 0.5, 0.5, 0], ["Mg", "4i", 0, 0.5, 0.2512], ["Ni", "1d", 0.5, 0.5, 0.5], ["O", "2e", 0, 0.5, 0.5], ["O", "2f", 0, 0.5, 0], ["O", "2g", 0, 0, 0.2505], ["O", "2h", 0.5, 0.5, 0.2498]]}}, "notes_on_the_results": {"notes": ["Through its 6 O, each Mg shares edges with 8 to 12 Mg and 0 to 4 Ni, and corners with 4 to 6 Mg (Mg–O–Mg 179 to 180°) and 0 to 2 Ni. Through its 6 O, Ni shares edges with 12 Mg, and corners with 2 Mg and 4 Ni (Ni–O–Ni 180°).", "Occupations of the d shells' natural orbitals, out of 1 for each spin, with U = 2.4 eV on Ni: Ni, majority 1.00 × 4, 0.99 and minority 1.00 × 3, 0.17, 0.16.", "Whether the band gap is direct is left open, since the calculated cell, of 32 atoms, is nearly 16 copies of a smaller one, whose bands it folds together."]}, "run_times": {"relaxation_and_ground_state": ["r²SCAN+U single point, 9 runs: from 5 s (16 atoms, 64 k-points, spin-polarised, light settings) to 23 s (16 atoms, 294 k-points, spin-polarised) on 4 vCPUs, summing to 1.8 min.", "r²SCAN+U single point (32 atoms, 150 k-points, spin-polarised): 8 s on 16 vCPUs (AMD EPYC).", "r²SCAN+U relaxation (16 atoms, 64 k-points, spin-polarised, 5 steps): 26 s on 4 vCPUs (Intel Xeon Platinum 8375C).", "r²SCAN+U single point with band energies, 2 runs (32 atoms, 150 k-points, spin-polarised): 16 s (bands at 12 k-points) and 22 s (bands at 66 k-points) on 16 vCPUs (Intel Xeon).", "r²SCAN+U single point with band energies (32 atoms, 150 k-points, bands at 64 k-points, spin-polarised): 3 s on one H100 GPU.", "Together these used 21 vCPU-minutes and 3 s of an H100."]}}